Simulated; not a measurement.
{"material": "amorphous SiO₂/largely crystalline HfO₂ with an oxide layer of 75% Eu and 25% Rb", "family": "dipole layers between amorphous silica and largely crystalline hafnia", "design": {"dopant": "Rb", "codopant": "Eu", "share": 75}, "added_cations_1e14_per_cm2": {"Eu": 5.44, "Rb": 1.81}, "method": "Learned potentials made this structure. NEP89 quenched the two films, and PET-MAD relaxed them, and then, with every mass set to 25 u, melted the middle of the stack at 5000 K, held it at 3200 K for 4.5 ps, cooled it to 1400 K in 9 ps and then to 100 K, and relaxed it. r²SCAN in VASP at 420 eV (PAW, Γ point, dipole correction) then relaxed it for up to 12 steps, towards 0.12 eV/Å. Atoms tagged 0 stayed where the potentials put them, and those tagged 2 moved as one body. A threshold shift is the vacuum step of a blank, which is the same stack with a layer of HfO₂, less this stack's. The learned potential is poor for open 4f shells, so it melted Y in place of Eu, and only the DFT relaxation tells the two apart. There Eu is trivalent, with its 4f electrons held in the core, so their levels are left out of the gap. Our DFT code has no PAW file of Eu, Gd or Yb with 4f in the core, so VASP calculated these cells. The undoped ones are our DFT code's.", "check_against_measurements": "This method missed its check: for six elements, differences between mean shifts were 0.32 V off, where 0.25 was allowed and predicting no change gives 0.44. That supports a large change's direction, and not its size. The other quantities are unchecked. No measured shift was compared for Eu. No measured shift was compared for Rb.", "limits": "There is no silicon channel, gate metal or fixed charge, and the layer was put at the interface by hand. The potentials have no explicit long-range electrostatics. PET-MAD's energies favour large dipoles more than r²SCAN's do, so it probably exaggerates differences between layers. The slab's free faces can set its gap. The melt's height is fixed by an assumed volume for each oxide, which the added thickness mostly repeats.", "note": "This is one small glass. Its step scatters from glass to glass by 0.6 to 1.2 V, depending on the layer, so only the mean of many is a prediction. A state's shares are of its weight inside VASP's PAW spheres, and another division would give other shares.", "zero_of_the_shifts": "The blank only adds HfO₂ to HfO₂, which should shift nothing, yet its vacuum step lies 0.26 ± 0.05 V from that of the stack with no layer, for an unknown cause. So the zero of these shifts is unsure by about that much, and those from the blank were mostly more negative than the measured ones.", "threshold_shift_of_all_cells_V": {"mean": -0.809, "standard_error": 0.083, "cells": 127, "mean_from_the_stack_with_no_layer": -0.547}, "r2SCAN": {"vacuum_step_hafnia_less_silica_eV": 0.079, "slab_gap_eV": 3.787, "highest_filled_state_shares": {"O": 0.74, "Si": 0.0, "Hf": 0.02, "Eu": 0.23, "Rb": 0.0}, "lowest_empty_state_shares": {"O": 0.44, "Si": 0.27, "Hf": 0.09, "Eu": 0.19, "Rb": 0.02}, "threshold_shift_V": -1.664, "largest_force_left_eV_per_angstrom": 0.166, "dopants": {"Eu": {"effective_coordination_number": 4.69, "oxygen_bond_angstrom": 2.264, "share_of_its_oxygens_on_Si": 0.45, "share_of_its_oxygens_on_Hf": 0.45}, "Rb": {"effective_coordination_number": 6.1, "oxygen_bond_angstrom": 3.008, "share_of_its_oxygens_on_Si": 0.5, "share_of_its_oxygens_on_Hf": 0.42}}, "Si_O_Si_bridges": 44, "oxygens_on_one_Si": 8, "O_O_bonds": 0}, "structure_from_the_learned_potentials": {"cell_angstrom": [10.5, 10.5, 29.0], "elements": "O O Si O O O O Si O O O Si O O O Si O Si Si O O O O O O O Si O Si Si O O O Si O O Si O Si O Si O O O O Si O O Si O Si O O O O Si O O Si O O Si Si O O Si Si O Si Si O O O Hf O Hf O Hf Hf Hf Hf Hf O O O O O Hf O O O O O O O Hf O Hf O Hf O Hf O O Hf O Hf O Hf O O O Hf O O O O Hf O O O O O Hf O Hf Hf O O O Hf O Hf O O O O Hf O Hf O O O O O O O O O Eu Rb Eu O Eu Rb Eu O Eu O Eu O O", "tags": "011101100111100111110100110110010101000001100110000011000111101100001101111222121222221211121211222122211122121111222122121211211211111122222121111111111111111111", "positions_angstrom": [[8.967, 6.445, 8.072], [10.31, 10.261, 13.088], [1.693, 3.153, 11.699], [4.889, 6.922, 9.555], [9.405, 0.626, 7.958], [7.444, 6.205, 12.524], [9.488, 5.052, 10.35], [9.169, 3.607, 6.203], [5.308, 5.463, 5.244], [6.364, 3.871, 13.454], [8.246, 8.758, 12.433], [7.392, 7.603, 11.717], [3.418, 8.192, 11.637], [7.286, 8.563, 7.835], [1.901, 3.538, 7.485], [0.457, 0.495, 11.812], [8.182, 10.398, 14.593], [2.049, 4.316, 8.871], [8.919, 10.498, 9.38], [2.785, 9.53, 9.558], [4.008, 9.13, 7.324], [3.66, 4.692, 9.083], [6.119, 5.39, 7.677], [0.86, 5.498, 8.745], [3.648, 3.674, 16.532], [10.285, 6.618, 12.602], [3.455, 10.267, 8.32], [9.003, 4.295, 12.867], [3.277, 9.721, 11.079], [6.698, 5.622, 6.125], [3.082, 10.198, 5.162], [9.93, 0.481, 10.56], [2.336, 0.606, 7.496], [9.036, 9.444, 13.678], [7.866, 4.524, 5.778], [0.595, 2.058, 12.189], [9.377, 0.523, 6.331], [7.292, 7.122, 5.769], [1.704, 3.716, 5.882], [3.676, 7.601, 5.029], [1.979, 0.696, 5.901], [1.999, 10.444, 11.77], [5.827, 7.975, 11.831], [3.804, 6.419, 7.209], [4.608, 0.813, 8.843], [0.485, 7.098, 14.03], [5.937, 2.294, 10.576], [8.884, 2.026, 5.879], [8.414, 7.812, 8.746], [9.402, 3.874, 7.788], [4.685, 5.792, 8.4], [0.396, 0.261, 5.753], [1.764, 3.26, 10.063], [3.089, 2.853, 12.381], [2.661, 4.949, 5.319], [9.754, 5.168, 8.693], [0.123, 4.007, 5.52], [1.021, 4.553, 12.133], [7.6, 4.908, 13.469], [4.376, 5.738, 11.839], [7.751, 7.354, 10.171], [7.172, 8.71, 6.202], [10.04, 5.149, 11.905], [4.751, 10.447, 11.159], [8.358, 9.813, 5.832], [4.127, 9.036, 5.708], [3.829, 6.07, 5.626], [2.122, 2.226, 5.325], [4.596, 7.132, 11.15], [5.724, 0.81, 10.073], [5.762, 9.239, 5.536], [9.44, 8.95, 9.18], [9.093, 4.389, 18.23], [7.332, 3.0, 18.347], [5.84, 4.55, 18.08], [3.815, 9.368, 22.436], [0.314, 5.486, 23.916], [2.062, 1.531, 23.54], [3.794, 8.317, 18.43], [7.311, 4.124, 22.446], [5.613, 5.745, 19.757], [2.064, 6.783, 23.544], [9.053, 5.534, 21.965], [7.315, 7.931, 23.971], [9.051, 0.283, 21.953], [0.313, 7.929, 23.967], [3.832, 9.622, 20.214], [0.313, 4.12, 22.442], [7.304, 1.618, 19.877], [1.969, 9.636, 18.326], [9.205, 1.878, 18.193], [5.566, 8.253, 22.156], [5.584, 7.235, 18.352], [2.062, 5.533, 21.961], [7.374, 6.88, 20.024], [0.316, 8.38, 18.804], [7.311, 2.678, 23.969], [7.313, 9.37, 22.437], [9.06, 3.007, 22.153], [9.021, 5.691, 19.828], [9.062, 8.253, 22.152], [0.312, 9.368, 22.438], [7.308, 0.236, 23.911], [0.271, 4.357, 20.325], [7.283, 8.388, 18.602], [0.337, 9.635, 20.36], [9.059, 1.533, 23.539], [5.561, 3.007, 22.155], [2.066, 0.513, 19.835], [5.564, 5.535, 21.963], [1.845, 4.511, 18.252], [5.613, 9.782, 18.18], [0.271, 3.082, 18.744], [4.936, 9.878, 14.889], [3.814, 0.234, 23.909], [2.065, 3.004, 22.15], [0.313, 2.677, 23.962], [9.043, 0.531, 19.825], [5.56, 0.284, 21.951], [3.814, 7.928, 23.967], [7.321, 4.355, 20.251], [2.063, 8.254, 22.152], [7.272, 9.643, 20.277], [5.565, 6.782, 23.549], [3.714, 1.648, 20.08], [3.693, 3.108, 18.494], [5.561, 1.529, 23.539], [9.179, 7.099, 18.202], [3.831, 4.375, 20.14], [0.305, 0.236, 23.909], [5.48, 0.556, 19.809], [7.032, 2.487, 16.404], [2.015, 5.787, 19.843], [9.143, 9.601, 18.414], [0.306, 1.646, 20.163], [1.963, 1.947, 18.224], [7.31, 5.487, 23.927], [9.062, 6.784, 23.548], [3.81, 2.676, 23.969], [3.813, 4.12, 22.443], [2.06, 0.281, 21.957], [0.272, 6.899, 20.188], [3.813, 5.486, 23.918], [1.961, 7.666, 14.065], [7.687, 5.304, 15.039], [7.291, 0.195, 9.737], [0.362, 6.037, 15.286], [4.356, 5.862, 15.041], [7.408, 8.406, 16.545], [5.608, 4.235, 15.773], [2.577, 0.634, 15.648], [8.791, 6.812, 16.101], [5.38, 1.984, 18.307], [2.53, 5.834, 16.297], [9.408, 2.398, 14.955], [4.141, 7.939, 14.379], [3.529, 7.9, 16.495], [6.531, 10.46, 16.042], [9.776, 8.202, 14.534], [4.925, 3.684, 11.815], [3.743, 6.867, 19.917], [1.862, 7.088, 18.201]]}, "structure_after_r2SCAN": {"cell_angstrom": [10.5, 10.5, 29.0], "elements": "O O Si O O O O Si O O O Si O O O Si O Si Si O O O O O O O Si O Si Si O O O Si O O Si O Si O Si O O O O Si O O Si O Si O O O O Si O O Si O O Si Si O O Si Si O Si Si O O O Hf O Hf O Hf Hf Hf Hf Hf O O O O O Hf O O O O O O O Hf O Hf O Hf O Hf O O Hf O Hf O Hf O O O Hf O O O O Hf O O O O O Hf O Hf Hf O O O Hf O Hf O O O O Hf O Hf O O O O O O O O O Eu Rb Eu O Eu Rb Eu O Eu O Eu O O", "tags": "011101100111100111110100110110010101000001100110000011000111101100001101111222121222221211121211222122211122121111222122121211211211111122222121111111111111111111", "positions_angstrom": [[8.967, 6.445, 8.072], [10.206, 10.352, 13.13], [1.612, 3.178, 11.719], [4.874, 6.932, 9.53], [9.405, 0.626, 7.958], [7.352, 6.316, 12.663], [9.429, 4.988, 10.293], [9.169, 3.607, 6.203], [5.308, 5.463, 5.244], [6.234, 3.825, 13.177], [8.256, 8.819, 12.307], [7.387, 7.623, 11.691], [3.41, 8.272, 11.594], [7.286, 8.563, 7.835], [1.901, 3.538, 7.485], [0.394, 0.528, 11.838], [7.989, 10.28, 14.575], [2.035, 4.314, 8.876], [8.907, 10.499, 9.381], [2.757, 9.587, 9.571], [4.008, 9.13, 7.324], [3.661, 4.688, 9.096], [6.119, 5.39, 7.677], [0.86, 5.498, 8.745], [3.355, 3.26, 16.416], [10.131, 6.648, 12.423], [3.455, 10.267, 8.32], [8.877, 4.292, 12.751], [3.242, 9.812, 11.099], [6.698, 5.622, 6.125], [3.082, 10.198, 5.162], [9.907, 0.478, 10.56], [2.336, 0.606, 7.496], [8.934, 9.459, 13.634], [7.866, 4.524, 5.778], [0.498, 2.101, 12.172], [9.377, 0.523, 6.331], [7.292, 7.122, 5.769], [1.704, 3.716, 5.882], [3.676, 7.601, 5.029], [1.979, 0.696, 5.901], [1.936, 10.49, 11.783], [5.85, 8.087, 11.682], [3.804, 6.419, 7.209], [4.608, 0.813, 8.843], [0.357, 7.113, 13.845], [5.998, 2.338, 10.443], [8.884, 2.026, 5.879], [8.414, 7.812, 8.746], [9.402, 3.874, 7.788], [4.685, 5.792, 8.4], [0.396, 0.261, 5.753], [1.758, 3.273, 10.076], [3.007, 2.897, 12.398], [2.661, 4.949, 5.319], [9.754, 5.168, 8.693], [0.123, 4.007, 5.52], [0.938, 4.591, 12.103], [7.459, 4.84, 13.369], [4.362, 5.9, 11.903], [7.782, 7.284, 10.164], [7.172, 8.71, 6.202], [9.944, 5.138, 11.842], [4.706, 10.559, 11.165], [8.358, 9.813, 5.832], [4.127, 9.036, 5.708], [3.829, 6.07, 5.626], [2.122, 2.226, 5.325], [4.59, 7.24, 11.114], [5.735, 0.831, 10.056], [5.762, 9.239, 5.536], [9.437, 8.952, 9.17], [8.765, 3.911, 18.11], [7.002, 2.588, 18.241], [5.58, 4.155, 17.924], [3.454, 8.899, 22.25], [-0.047, 5.017, 23.73], [1.701, 1.062, 23.353], [3.433, 7.878, 18.317], [6.95, 3.655, 22.26], [5.262, 5.297, 19.593], [1.703, 6.314, 23.358], [8.692, 5.065, 21.778], [6.954, 7.462, 23.784], [8.69, -0.186, 21.767], [-0.048, 7.46, 23.78], [3.46, 9.165, 20.052], [-0.048, 3.651, 22.255], [6.948, 1.15, 19.708], [1.592, 9.171, 18.188], [8.847, 1.413, 18.054], [5.205, 7.784, 21.969], [5.211, 6.804, 18.204], [1.701, 5.064, 21.774], [7.021, 6.419, 19.83], [-0.04, 7.914, 18.677], [6.95, 2.21, 23.782], [6.952, 8.9, 22.25], [8.699, 2.538, 21.966], [8.668, 5.238, 19.664], [8.701, 7.784, 21.966], [-0.049, 8.9, 22.251], [6.946, -0.232, 23.724], [-0.078, 3.901, 20.162], [6.893, 7.948, 18.444], [-0.031, 9.182, 20.194], [8.698, 1.064, 23.352], [5.2, 2.538, 21.968], [1.698, 0.051, 19.674], [5.203, 5.066, 21.776], [1.49, 4.027, 18.117], [5.241, 9.341, 18.068], [-0.083, 2.608, 18.607], [4.633, 9.678, 14.743], [3.454, -0.235, 23.723], [1.704, 2.535, 21.963], [-0.048, 2.208, 23.775], [8.688, 0.062, 19.653], [5.199, -0.185, 21.764], [3.452, 7.459, 23.78], [6.972, 3.895, 20.09], [1.702, 7.785, 21.966], [6.929, 9.181, 20.099], [5.204, 6.314, 23.363], [3.354, 1.179, 19.892], [3.31, 2.626, 18.327], [5.2, 1.06, 23.353], [8.831, 6.645, 18.036], [3.487, 3.905, 19.948], [-0.056, -0.233, 23.723], [5.123, 0.122, 19.653], [6.746, 2.136, 16.269], [1.657, 5.314, 19.686], [8.801, 9.134, 18.244], [-0.05, 1.178, 20.005], [1.597, 1.47, 18.057], [6.949, 5.018, 23.74], [8.701, 6.315, 23.362], [3.449, 2.207, 23.782], [3.452, 3.651, 22.257], [1.699, -0.188, 21.77], [-0.089, 6.433, 20.024], [3.452, 5.017, 23.732], [1.77, 7.797, 13.773], [7.522, 4.992, 14.983], [7.282, 0.171, 9.722], [0.246, 5.958, 14.999], [4.044, 5.498, 14.904], [7.021, 8.089, 16.388], [5.339, 3.867, 15.619], [2.019, -0.123, 15.548], [8.57, 6.674, 15.878], [5.045, 1.547, 18.137], [2.236, 5.396, 16.177], [9.119, 2.296, 14.923], [3.955, 7.641, 14.261], [3.187, 7.545, 16.366], [6.196, 10.256, 15.993], [9.667, 8.188, 14.427], [4.77, 3.751, 11.55], [3.389, 6.388, 19.752], [1.525, 6.643, 18.081]]}, "run_times": ["melt and quench of 2 cells with the learned potential PET-MAD, 64 runs (162 atoms): 2,958 to 5,435 s each on 4 vCPUs (AMD EPYC, Intel Xeon).", "r²SCAN relaxation in VASP, 127 runs (162 atoms): 1,085 to 6,194 s each on 16 vCPUs (AMD EPYC, Intel Xeon).", "HSE06 single point in VASP, 4 runs (162 atoms): 1,265 to 1,934 s each on 16 vCPUs (AMD EPYC, Intel Xeon)."]}